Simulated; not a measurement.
{"material": "Cmce Ga(001) on P4/mbm Nb₃Si₂(111)", "family": "joints between two conductors", "design": {"substrate": "Nb3Si2", "film": "Ga", "fit": 1}, "method": "One abrupt interface between two stoichiometric slabs in vacuum, at 0 K, with the film strained to the substrate. Indices are on the axes of each space group's standard setting. Each crystal was relaxed beforehand in r²SCAN+rVV10 in VASP. The learned potential PET-MAD ranked its faces and endings, and with D3 chose the arrangement, and but for magnetic metals and some other magnets set the film's thinning and inner displacements and each slab's far face, which DFT holds as they are. r²SCAN+rVV10 in our DFT code (PAW, 480 eV, dipole correction) relaxed up to 6 Å on each side of the interface, and the same atoms of each slab alone, for up to three pairs of endings. The values are those of the pair with the highest work of separation less the cost of its two cuts, which is the potential's less what the bare slabs gain in DFT.", "check_against_measurements": {"summary": "The works were compared with published values for 30 pairs. The 6 pairs of solid elements, whose values rest on estimated surface energies, were 0.27 J/m² off (root mean square), but the 24 of a metal on a carbide, nitride or boride, mostly measured as liquid drops and then raised by 28% (the median by which the solid metals' calculated surface energies exceed their liquids' measured surface tensions), were 1.3 J/m² too high on average, and their differences hardly beat predicting none (1.15 against 1.26 J/m²). The work functions of 41 faces, nearly all of elements, were 0.31 eV off, and 0.11 eV too low on average. Works between other compounds, and the distance, are unchecked. About a fifth of the library was added after this comparison: most of its magnets, ordered alloys and semimetals, every crystal of over 24 atoms, and those with Pr, Nd or a noble gas.", "properties": {"work of separation": {"bar": "missed, with an error in a change of 1.18 J/m², against a bar of 0.45 and 1.44 for predicting no change", "least_change_taken_as_resolved": "1.45 J/m²"}, "contact potential": {"bar": "missed, with an error in a change of 0.41 eV, against a bar of 0.30 and 0.82 for predicting no change", "least_change_taken_as_resolved": "0.45 eV"}}}, "warnings": ["Nothing tests how far the two crystals would react in time, or whether this interface could be grown. Other faces, endings or oxygen contents can give very different values."], "caution": "Some of these results are doubtful; see the notes after them.", "substrate": {"formula": "Nb3Si2", "space_group": "P4/mbm", "lattice_lengths_A": [6.72, 6.72, 3.497], "face": "(111)", "cells_in_the_ending": 1, "outer_planes_before_relaxing": "NbSi, Nb₄ at 1.0 Å, NbSi at 1.8 Å, Si₂ at 2.4 Å", "on_the_relaxed_bare_face": "each element's outermost atom lies at a depth of 0.0 Å for Si and 0.1 Å for Nb", "bare_work_function_eV": 4.07}, "film": {"formula": "Ga", "space_group": "Cmce", "lattice_lengths_A": [4.465, 7.564, 4.483], "face": "(001)", "cells_in_the_ending": 1, "outer_planes_before_relaxing": "Ga, Ga at 0.8 Å, Ga at 2.2 Å, Ga at 3.0 Å", "note": "The lattice lengths are the unstrained crystal's, and the bare levels the strained film's.", "bare_work_function_eV": 4.22}, "fit": "7 cells of Ga(001) on 2 of Nb₃Si₂(111), with [310] along [01-1], in 112.1 Å² and 184 atoms; the film is strained by −1.2% and −4.0% in the plane and +2.4% along its normal", "values": {"work_of_separation_J_per_m2": 3.04, "shortest_distance_across_A": 2.57, "contact_potential_eV": 0.15}, "standard_errors": {}, "definitions": {"work_of_separation_J_per_m2": "The energy to part the interface into two relaxed slabs, with the film still strained.", "shortest_distance_across_A": "The shortest distance between an atom of the substrate and one of the film.", "contact_potential_eV": "The film's work function less the substrate's, on the bare faces that join."}, "search": ["the learned potential PET-MAD, with D3's dispersion, relaxed 48 placings of 3 pairs of endings, and has a work of separation of 3.22 J/m² for this one", "Nb₃Si₂ ends, before relaxing and in one cell of its face, in NbSi, Nb₄ at 1.0 Å, NbSi at 1.8 Å, Si₂ at 2.4 Å", "Ga ends, before relaxing and in one cell of its face, in Ga, Ga at 0.8 Å, Ga at 2.2 Å, Ga at 3.0 Å"], "other_endings": ["in the same DFT with Nb₃Si₂ ending in Si, Nb₄ at 0.7 Å, NbSi at 1.5 Å, Si₂ at 2.1 Å, which ranks 0.50 J/m² behind: contact potential −0.16 eV and work of separation 2.56 J/m², with a bare work function of 4.38 eV for Nb₃Si₂ and Ga–Si nearest across (its joined cell's furthest atom, of Ga, moved 1.22 Å; less sure, for a rearranged joined cell)", "in the same DFT with Nb₃Si₂ ending in Si₂, NbSi at 0.6 Å, Nb₄ at 1.4 Å, NbSi at 2.2 Å, which ranks 0.95 J/m² behind: contact potential −0.57 eV and work of separation 2.10 J/m², with a bare work function of 4.79 eV for Nb₃Si₂ and Ga–Si nearest across (its joined cell's furthest atom, of Ga, moved 2.36 Å; less sure, for a rearranged joined cell)"], "bonding": "shortest distance across 2.57 Å (Ga–Si, the film's atom first); contacts within 1.17 times their covalent radii and 0.7 Å of both atoms' shortest: Ga–Si 3.6 per nm² at 2.57–2.69 Å, Ga–Nb 33.9 per nm² at 2.60–3.26 Å", "structure": {"cell_A": [[7.575, 0.0, 0.0], [-3.229, 14.803, 0.0], [0.0, 0.0, 40.32]], "symbols": "Si Si Nb Si Nb Nb Nb Nb Si Nb Si Si Nb Si Nb Nb Nb Nb Si Nb Si Si Nb Si Nb Nb Nb Nb Si Nb Si Si Nb Si Nb Nb Nb Nb Si Nb Si Si Nb Si Nb Nb Nb Nb Si Nb Si Si Nb Si Nb Nb Nb Nb Si Nb Si Si Nb Si Nb Nb Nb Nb Si Nb Si Si Nb Si Nb Nb Nb Nb Si Nb Si Si Nb Si Nb Nb Nb Nb Si Nb Si Si Nb Si Nb Nb Nb Nb Si Nb Ga Ga Ga Ga Ga Ga Ga Ga Ga Ga Ga Ga Ga Ga Ga Ga Ga Ga Ga Ga Ga Ga Ga Ga Ga Ga Ga Ga Ga Ga Ga Ga Ga Ga Ga Ga Ga Ga Ga Ga Ga Ga Ga Ga Ga Ga Ga Ga Ga Ga Ga Ga Ga Ga Ga Ga Ga Ga Ga Ga Ga Ga Ga Ga Ga Ga Ga Ga Ga Ga Ga Ga Ga Ga Ga Ga Ga Ga Ga Ga Ga Ga Ga Ga", "substrate_atoms": 100, "positions_from_the_learned_potential_A": [[1.17, 0.61, 6.81], [2.64, 2.43, 6.82], [0.12, 2.95, 7.42], [5.61, 4.63, 7.41], [4.87, 2.23, 8.21], [0.23, 5.87, 8.2], [5.18, 7.14, 8.28], [3.07, 4.53, 8.29], [2.53, 7.12, 8.58], [2.15, 1.32, 9.24], [7.09, 1.9, 9.65], [1.02, 3.77, 9.65], [6.01, 4.31, 10.08], [3.97, 5.95, 10.3], [3.25, 3.49, 11.01], [-1.35, 7.18, 11.01], [5.06, 1.05, 11.02], [1.42, 5.93, 11.02], [2.49, 1.04, 11.74], [0.47, 2.67, 12.01], [5.45, 3.21, 12.43], [-0.61, 5.09, 12.43], [4.38, 5.62, 12.87], [2.37, 7.24, 13.15], [1.61, 4.8, 13.84], [6.21, 1.1, 13.84], [3.45, 2.37, 13.84], [-0.22, 7.23, 13.84], [0.86, 2.36, 14.53], [6.43, 3.98, 14.81], [3.83, 4.54, 15.23], [5.34, 6.4, 15.24], [2.76, 6.96, 15.7], [2.35, 1.16, 15.95], [-0.01, 6.13, 16.67], [4.56, 2.43, 16.64], [1.82, 3.69, 16.64], [-0.24, 1.16, 16.62], [-0.76, 3.65, 17.37], [4.81, 5.31, 17.57], [2.23, 5.86, 18.05], [5.31, 0.31, 17.97], [2.7, 0.88, 18.46], [0.74, 2.47, 18.95], [4.3, 14.8, 19.35], [3.03, 3.72, 19.39], [0.21, 5.02, 19.38], [5.68, 2.41, 19.44], [5.28, 4.93, 20.06], [3.24, 6.51, 20.43], [-0.44, 8.01, 6.81], [1.02, 9.84, 6.82], [-1.49, 10.35, 7.42], [4.0, 12.03, 7.41], [3.26, 9.63, 8.21], [-1.38, 13.27, 8.2], [3.56, 14.54, 8.28], [1.46, 11.93, 8.29], [0.91, 14.52, 8.58], [0.54, 8.72, 9.24], [5.47, 9.3, 9.65], [-0.59, 11.17, 9.65], [4.4, 11.72, 10.08], [2.36, 13.35, 10.3], [1.64, 10.89, 11.01], [-2.96, 14.58, 11.01], [3.45, 8.45, 11.02], [-0.19, 13.33, 11.02], [0.88, 8.44, 11.74], [-1.14, 10.07, 12.01], [3.84, 10.61, 12.43], [-2.22, 12.49, 12.43], [2.76, 13.03, 12.87], [0.76, 14.64, 13.15], [-0.0, 12.2, 13.84], [4.6, 8.5, 13.84], [1.83, 9.77, 13.84], [-1.83, 14.63, 13.84], [-0.76, 9.76, 14.53], [4.81, 11.38, 14.81], [2.21, 11.92, 15.24], [3.71, 13.79, 15.24], [1.12, 14.33, 15.66], [0.72, 8.57, 15.98], [-1.65, 13.52, 16.64], [2.94, 9.82, 16.69], [0.19, 11.08, 16.66], [-1.85, 8.55, 16.67], [-2.39, 11.06, 17.34], [3.13, 12.67, 17.59], [0.58, 13.24, 18.04], [3.71, 7.72, 18.11], [1.1, 8.26, 18.53], [-0.89, 9.89, 18.92], [5.94, 7.41, 19.5], [1.31, 11.17, 19.6], [-1.51, 12.51, 19.29], [4.05, 9.92, 19.43], [3.6, 12.42, 20.17], [1.55, 14.08, 20.25], [3.88, 1.29, 33.45], [2.6, 3.4, 33.51], [0.76, 14.29, 31.45], [1.62, 3.78, 30.84], [3.35, 0.77, 29.21], [2.21, 2.77, 28.42], [0.76, 14.39, 26.93], [1.54, 3.91, 26.08], [3.3, 0.93, 24.81], [2.08, 2.49, 23.28], [0.77, 14.49, 22.77], [1.62, 4.62, 21.67], [4.04, 5.52, 33.45], [2.76, 7.63, 33.51], [4.15, 3.72, 31.45], [1.78, 8.01, 30.84], [3.51, 5.0, 29.21], [2.37, 7.0, 28.42], [4.14, 3.82, 26.93], [1.69, 8.12, 26.11], [3.4, 4.84, 24.54], [2.37, 6.73, 23.22], [4.1, 3.85, 22.11], [2.16, 9.03, 21.08], [0.17, 3.41, 33.45], [-1.11, 5.51, 33.51], [0.28, 1.6, 31.45], [5.49, 5.9, 30.84], [-0.36, 2.88, 29.21], [6.08, 4.88, 28.42], [0.28, 1.71, 26.93], [5.47, 6.04, 26.09], [-0.2, 2.77, 24.36], [5.98, 4.79, 23.87], [-0.63, 3.51, 21.67], [5.84, 6.5, 22.08], [4.2, 9.75, 33.45], [2.92, 11.86, 33.51], [4.31, 7.95, 31.45], [1.94, 12.24, 30.84], [3.67, 9.23, 29.21], [2.53, 11.23, 28.42], [4.3, 8.05, 26.93], [1.93, 12.42, 26.18], [3.59, 8.79, 24.42], [2.5, 10.95, 24.14], [4.59, 8.72, 21.84], [2.04, 12.34, 22.17], [0.33, 7.64, 33.45], [-0.95, 9.74, 33.51], [0.44, 5.83, 31.45], [-1.93, 10.13, 30.84], [-0.2, 7.11, 29.21], [-1.34, 9.11, 28.42], [0.44, 5.93, 26.93], [-2.04, 10.24, 26.08], [0.01, 6.98, 24.32], [-1.36, 9.04, 23.87], [0.58, 7.13, 21.08], [-1.59, 10.93, 21.39], [4.36, 13.98, 33.45], [6.31, 1.28, 33.51], [4.47, 12.18, 31.45], [5.33, 1.67, 30.84], [3.83, 13.46, 29.21], [5.92, 0.65, 28.42], [4.46, 12.28, 26.93], [5.35, 1.87, 26.17], [3.8, 13.16, 24.39], [6.02, 0.56, 24.11], [-1.5, 14.37, 21.3], [6.7, 0.93, 21.72], [0.49, 11.87, 33.45], [-0.79, 13.97, 33.51], [0.6, 10.06, 31.45], [-1.77, 14.36, 30.84], [-0.04, 11.34, 29.21], [-1.18, 13.34, 28.42], [0.6, 10.16, 26.93], [-1.86, 14.47, 26.08], [-0.13, 11.44, 24.7], [-1.37, 13.34, 23.71], [0.56, 10.22, 22.49], [3.47, 1.56, 21.01]], "relaxed_positions_A": [[1.17, 0.61, 6.81], [2.64, 2.43, 6.82], [0.12, 2.95, 7.42], [5.61, 4.63, 7.41], [4.87, 2.23, 8.21], [0.23, 5.87, 8.2], [5.18, 7.14, 8.28], [3.07, 4.53, 8.29], [2.53, 7.12, 8.58], [2.15, 1.32, 9.24], [7.09, 1.9, 9.65], [1.02, 3.77, 9.65], [6.01, 4.31, 10.08], [3.97, 5.95, 10.3], [3.25, 3.49, 11.01], [-1.35, 7.18, 11.01], [5.06, 1.05, 11.02], [1.42, 5.93, 11.02], [2.49, 1.04, 11.74], [0.47, 2.67, 12.01], [5.45, 3.21, 12.43], [-0.61, 5.09, 12.43], [4.38, 5.62, 12.87], [2.37, 7.24, 13.15], [1.61, 4.8, 13.84], [6.21, 1.1, 13.84], [3.45, 2.37, 13.84], [-0.22, 7.23, 13.84], [0.86, 2.36, 14.53], [6.43, 3.98, 14.81], [3.84, 4.52, 15.24], [5.35, 6.4, 15.25], [2.76, 6.94, 15.69], [2.37, 1.15, 15.96], [0.01, 6.11, 16.66], [4.59, 2.41, 16.63], [1.84, 3.68, 16.64], [-0.21, 1.14, 16.62], [-0.72, 3.63, 17.33], [4.84, 5.27, 17.58], [2.25, 5.83, 18.05], [5.35, 0.3, 17.97], [2.75, 0.87, 18.47], [0.78, 2.44, 18.94], [4.35, 14.76, 19.35], [3.06, 3.71, 19.39], [0.22, 4.97, 19.34], [5.75, 2.41, 19.38], [5.31, 4.91, 20.09], [3.23, 6.47, 20.39], [-0.44, 8.01, 6.81], [1.02, 9.84, 6.82], [-1.49, 10.35, 7.42], [4.0, 12.03, 7.41], [3.26, 9.63, 8.21], [-1.38, 13.27, 8.2], [3.56, 14.54, 8.28], [1.46, 11.93, 8.29], [0.91, 14.52, 8.58], [0.54, 8.72, 9.24], [5.47, 9.3, 9.65], [-0.59, 11.17, 9.65], [4.4, 11.72, 10.08], [2.36, 13.35, 10.3], [1.64, 10.89, 11.01], [-2.96, 14.58, 11.01], [3.45, 8.45, 11.02], [-0.19, 13.33, 11.02], [0.88, 8.44, 11.74], [-1.14, 10.07, 12.01], [3.84, 10.61, 12.43], [-2.22, 12.49, 12.43], [2.76, 13.03, 12.87], [0.76, 14.64, 13.15], [0.0, 12.2, 13.84], [4.6, 8.5, 13.84], [1.83, 9.77, 13.84], [-1.83, 14.63, 13.84], [-0.76, 9.76, 14.53], [4.81, 11.38, 14.81], [2.22, 11.91, 15.25], [3.73, 13.78, 15.25], [1.14, 14.32, 15.66], [0.75, 8.55, 15.99], [-1.61, 13.5, 16.67], [2.97, 9.81, 16.69], [0.22, 11.07, 16.68], [-1.83, 8.53, 16.67], [-2.34, 11.04, 17.35], [3.18, 12.65, 17.6], [0.62, 13.22, 18.06], [3.74, 7.69, 18.09], [1.11, 8.24, 18.52], [-0.87, 9.87, 18.99], [5.97, 7.38, 19.5], [1.36, 11.15, 19.56], [-1.47, 12.46, 19.33], [4.07, 9.88, 19.42], [3.65, 12.38, 20.2], [1.62, 14.07, 20.26], [3.85, 1.29, 33.48], [2.56, 3.39, 33.54], [0.72, 14.29, 31.48], [1.58, 3.78, 30.87], [3.31, 0.76, 29.24], [2.17, 2.76, 28.45], [0.72, 14.39, 26.96], [1.49, 3.9, 26.11], [3.26, 0.9, 24.8], [2.04, 2.68, 23.5], [0.71, 14.45, 22.77], [1.6, 4.57, 21.67], [4.0, 5.52, 33.48], [2.72, 7.62, 33.54], [4.11, 3.71, 31.48], [1.74, 8.01, 30.87], [3.47, 4.99, 29.24], [2.33, 6.99, 28.45], [4.11, 3.81, 26.96], [1.67, 8.13, 26.11], [3.36, 4.94, 24.61], [2.38, 6.8, 23.2], [4.04, 3.94, 22.13], [2.14, 8.98, 21.06], [0.14, 3.4, 33.48], [-1.15, 5.51, 33.54], [0.24, 1.6, 31.48], [5.45, 5.89, 30.87], [-0.4, 2.88, 29.24], [6.04, 4.88, 28.45], [0.24, 1.7, 26.96], [5.43, 6.03, 26.09], [-0.33, 2.78, 24.45], [5.92, 4.8, 23.81], [-0.64, 3.5, 21.7], [5.89, 6.59, 22.11], [4.16, 9.75, 33.48], [2.88, 11.85, 33.54], [4.27, 7.94, 31.48], [1.9, 12.24, 30.87], [3.63, 9.22, 29.24], [2.49, 11.22, 28.45], [4.27, 8.04, 26.96], [1.89, 12.43, 26.18], [3.58, 8.85, 24.45], [2.54, 11.01, 24.13], [4.56, 8.7, 21.86], [1.97, 12.3, 22.14], [0.3, 7.63, 33.48], [-0.99, 9.74, 33.54], [0.4, 5.83, 31.48], [-1.97, 10.12, 30.87], [-0.24, 7.11, 29.24], [-1.38, 9.11, 28.45], [0.4, 5.93, 26.96], [-2.05, 10.26, 26.05], [0.02, 6.99, 24.37], [-1.34, 9.04, 23.87], [0.6, 7.06, 21.07], [-1.69, 10.94, 21.52], [4.32, 13.97, 33.48], [6.27, 1.28, 33.54], [4.43, 12.17, 31.48], [5.29, 1.66, 30.87], [3.79, 13.45, 29.24], [5.88, 0.65, 28.45], [4.43, 12.27, 26.96], [5.29, 1.87, 26.18], [3.81, 13.24, 24.45], [5.95, 0.58, 24.07], [-1.43, 14.54, 21.27], [6.69, 0.95, 21.68], [0.46, 11.86, 33.48], [-0.83, 13.97, 33.54], [0.56, 10.06, 31.48], [-1.81, 14.35, 30.87], [-0.08, 11.34, 29.24], [-1.22, 13.33, 28.45], [0.56, 10.16, 26.96], [-1.92, 14.47, 26.06], [-0.11, 11.48, 24.73], [-1.45, 13.19, 23.53], [0.57, 10.17, 22.5], [3.63, 1.6, 21.01]], "largest_force_eV_per_A": 0.077}, "notes_on_the_results": {"warnings": ["The joined cell has rearranged, moving an atom of Ga in Ga by 3.0 Å, and another search could end elsewhere."]}, "run_times": ["structure search with the learned potential PET-MAD and D3 (184 atoms): 405 s on 16 vCPUs (Intel Xeon).", "r²SCAN+rVV10 relaxation of a slab in our DFT code, 7 runs (84 to 184 atoms): 140 to 802 s each on 16 vCPUs (Intel Xeon).", "r²SCAN+rVV10 single point of a slab in our DFT code, 7 runs (84 to 184 atoms): 96 to 575 s each on 16 vCPUs (Intel Xeon)."]}